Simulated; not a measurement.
{"formula": "Nb4MoSe9S", "space_group": "R3m", "property": "magnetic ground state among collinear orders", "method": {"name": "r²SCAN+rVV10", "program": "dft", "known_error": "On metals with no moment on V to Ni or in an f shell in our tests, it told rightly whether a magnet has a net moment or is an antiferromagnet in 4 of 7, gave moments to 7 of 18 that have no magnetic order, and made weak magnets' moments several times too large. Its competing phases and elements may have used any of our builds. Put on one zero, their energies agreed within 0.13 meV per atom in nine of ten, but about one magnetic run in fifty ended in another state."}, "notes": ["The moments are spins alone, and a site's is that within a sphere whose radius is about 0.4 of its atom's shortest bond.", "A label such as Nb1 counts that element's sites, in the structure's order.", "r²SCAN+rVV10 can give a metal moments that are too large, or that the real one lacks, and can choose the wrong order."], "caution": "Some of these results are doubtful; see the notes after them.", "structure": {"cell": {"a": 3.427, "c": 96.313}, "sites": [["Nb", "3a", 0, 0, 0], ["Nb", "3a", 0, 0, 0.2], ["Nb", "3a", 0, 0, 0.4008], ["Nb", "3a", 0, 0, 0.7987], ["Mo", "3a", 0, 0, 0.6001], ["Se", "3a", 0, 0, 0.05], ["Se", "3a", 0, 0, 0.085], ["Se", "3a", 0, 0, 0.25], ["Se", "3a", 0, 0, 0.2836], ["Se", "3a", 0, 0, 0.4832], ["Se", "3a", 0, 0, 0.6492], ["Se", "3a", 0, 0, 0.6842], ["Se", "3a", 0, 0, 0.8492], ["Se", "3a", 0, 0, 0.8841], ["S", "3a", 0, 0, 0.4498]], "relaxed_in": "r²SCAN+rVV10", "starting_structure": "a calculated one, made by putting other elements into a structure from the Materials Project or the Crystallography Open Database and relaxing it with the learned potential PET-OMat"}, "values": {"magnetic_order": "ferromagnetic", "kind_of_order_is_decided_in_this_method": false, "net_moment_μB_per_formula_unit": 3.5, "magnetisation_T": 0.12, "site_moments_μB": {"Nb1": 0.52, "Nb2": 0.52, "Nb3": 0.55, "Nb4": 0.46, "S": 0.03}, "spin_polarisation_at_fermi_level_percent": -68, "list_of_orders": [{"order": "spins opposed in none of the Nb1–Nb3 pairs at 6.80 Å, none of the Nb2–Nb4 pairs at 6.83 Å and all of the Nb1–Nb2 pairs at 13.00 Å", "energy_meV_per_magnetic_atom": 0.0}, {"order": "parallel spins", "energy_meV_per_magnetic_atom": 0}, {"order": "spins opposed in none of the Nb1–Nb3 pairs at 6.80 Å, all of the Nb2–Nb4 pairs at 6.83 Å and none of the Nb1–Nb2 pairs at 13.00 Å", "energy_meV_per_magnetic_atom": 0.4}]}, "ground_state": {"method": "r²SCAN+rVV10", "program": "dft", "energy_above_hull_meV_per_atom": 12}, "notes_on_the_results": {"notes": ["By their coarse meshes of k-points, the list's energies can be several meV off.", "The polarisation is averaged over about 0.1 eV, and is negative since it favours the minority spin.", "The crystal's relaxation moved far from the starting structure.", "The magnetic order is undecided, since the lowest states are too close to rank with confidence. One of them has opposed spins and no net moment, and the values are for another.", "No state is clearly lower than this one, of those found from 39 collinear starts. The list's distances and energies, per Nb, are from rougher runs with fewer k-points, on the structure relaxed from parallel spins. With the two compared states relaxed and with the full k-points, the best other state lies 0.1 meV per Nb lower. That is so slight that parallel spins are shown by convention. The list leaves out further states, from +0.4 up."]}}